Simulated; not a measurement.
{"series": "insertion in a surface bond, as the face changes (reaction: SiCl₂(g) + H* → SiHCl₂*; crystal: 4H-SiC; cover of the other sites: H)", "what_changes": "the face", "about": "These values are gathered from the members' own records, and the series may have further members that aren't given here. A pair of members is compared in the methods that have both. The methods disagree on it if two put it in opposite orders, each by more than any stated margin, and it's otherwise too close to tell if one is within that margin. Signs are counted likewise. A percentage is null where the mean size is within the margin. Agreement between methods doesn't show that they're right.", "quantities": [{"quantity": "the barrier from the lowest earlier minimum on the surface to the saddle, in eV", "methods_and_checks": ["Plane-wave PAW DFT on slabs in the DFT code, with no zero-point terms. A learned potential proposed the structures, r²SCAN+rVV10 converged them, and any other method is a single point on those. This sort of step hasn't been checked against measurements. Where 17 of our saddles' energies from the gas were set against experiments, mostly for small molecules on silicon and metals, r²SCAN+rVV10 was off by 0.38 eV on average (70% of their mean size), and too low in 16. On the same structures the error was 0.30 eV (55%) in rev-vdW-DF2, 0.28 eV (51%) in RPBE. RPBE has no dispersion term, so can put a state that dispersion binds, as it does a large adsorbed molecule, far too high. The methods' agreement is therefore also counted without it. A value “on a cluster” is a hybrid's on the slab, corrected to the named method on a cluster that is cut from it, and so isn't independent of that hybrid's."], "members": [{"member": "(000-1) with bilayer steps, at a surface Si atom at a step's edge", "r²SCAN+rVV10": 0.91, "CCSD(T) on a cluster": 1.01, "HSE06-D3(BJ)": 0.95, "rev-vdW-DF2": 1.01, "RPBE": 1.07, "ωB97M-V": 1.07}, {"member": "(000-1), at a surface C atom", "r²SCAN+rVV10": 1.69, "CCSD(T) on a cluster": 1.9, "HSE06-D3(BJ)": 1.79, "rev-vdW-DF2": 1.8, "RPBE": 2.09, "ωB97M-V on a cluster": 2.07}, {"member": "(0001) with bilayer steps, at a surface C atom at a step's edge", "r²SCAN+rVV10": 2.05, "CCSD(T) on a cluster": 2.31, "HSE06-D3(BJ)": 2.19, "rev-vdW-DF2": 2.12, "RPBE": 2.27, "ωB97M-V": 2.58}, {"member": "(0001), at a surface Si atom", "r²SCAN+rVV10": 0.69, "CCSD(T) on a cluster": 0.83, "HSE06-D3(BJ)": 0.67, "rev-vdW-DF2": 0.8, "RPBE": 1.01, "ωB97M-V": 0.89}, {"member": "(11-20), at a surface Si atom", "r²SCAN+rVV10": 0.78, "CCSD(T) on a cluster": 0.9, "HSE06-D3(BJ)": 0.8, "rev-vdW-DF2": 0.9, "RPBE": 1.03, "ωB97M-V": 0.97}], "agreement": {"margin": 0.03, "all methods but CCSD(T) on a cluster and RPBE and ωB97M-V on a cluster": {"on_each_member's_sign": {"agree": 5, "disagree": 0}, "on_each_pair's_order": {"agree": 10, "disagree": 0}}, "all methods": {"on_each_member's_sign": {"agree": 5, "disagree": 0}, "on_each_pair's_order": {"agree": 9, "disagree": 0, "too_close_to_tell": 1}}, "HSE06-D3(BJ) against r²SCAN+rVV10": {"on_each_member's_sign": {"agree": 5, "disagree": 0}, "on_each_pair's_order": {"agree": 10, "disagree": 0}, "mean_difference": 0.056, "mean_absolute_difference_as_percent_of_the_mean_size": 5.2, "mean_absolute_difference_in_changes_between_members_as_percent_of_their_mean_size": 11.0}, "rev-vdW-DF2 against r²SCAN+rVV10": {"on_each_member's_sign": {"agree": 5, "disagree": 0}, "on_each_pair's_order": {"agree": 10, "disagree": 0}, "mean_difference": 0.102, "mean_absolute_difference_as_percent_of_the_mean_size": 8.3, "mean_absolute_difference_in_changes_between_members_as_percent_of_their_mean_size": 3.0}, "ωB97M-V against r²SCAN+rVV10": {"on_each_member's_sign": {"agree": 4, "disagree": 0}, "on_each_pair's_order": {"agree": 6, "disagree": 0}, "mean_difference": 0.27, "mean_absolute_difference_as_percent_of_the_mean_size": 24.4, "mean_absolute_difference_in_changes_between_members_as_percent_of_their_mean_size": 26.6}, "CCSD(T) on a cluster against r²SCAN+rVV10": {"on_each_member's_sign": {"agree": 5, "disagree": 0}, "on_each_pair's_order": {"agree": 10, "disagree": 0}, "mean_difference": 0.166, "mean_absolute_difference_as_percent_of_the_mean_size": 13.6, "mean_absolute_difference_in_changes_between_members_as_percent_of_their_mean_size": 11.3}, "RPBE against r²SCAN+rVV10": {"on_each_member's_sign": {"agree": 5, "disagree": 0}, "on_each_pair's_order": {"agree": 9, "disagree": 0, "too_close_to_tell": 1}, "mean_difference": 0.27, "mean_absolute_difference_as_percent_of_the_mean_size": 22.1, "mean_absolute_difference_in_changes_between_members_as_percent_of_their_mean_size": 16.0}}}, {"quantity": "the largest rise on the whole way from the reactants to the products, any desorption included, in eV", "methods_and_checks": ["Plane-wave PAW DFT on slabs in the DFT code, with no zero-point terms. A learned potential proposed the structures, r²SCAN+rVV10 converged them, and any other method is a single point on those. This sort of step hasn't been checked against measurements. Where 17 of our saddles' energies from the gas were set against experiments, mostly for small molecules on silicon and metals, r²SCAN+rVV10 was off by 0.38 eV on average (70% of their mean size), and too low in 16. On the same structures the error was 0.30 eV (55%) in rev-vdW-DF2, 0.28 eV (51%) in RPBE. RPBE has no dispersion term, so can put a state that dispersion binds, as it does a large adsorbed molecule, far too high. The methods' agreement is therefore also counted without it. A value “on a cluster” is a hybrid's on the slab, corrected to the named method on a cluster that is cut from it, and so isn't independent of that hybrid's."], "members": [{"member": "(000-1) with bilayer steps, at a surface Si atom at a step's edge", "r²SCAN+rVV10": 0.91, "CCSD(T) on a cluster": 1.01, "HSE06-D3(BJ)": 0.95, "rev-vdW-DF2": 1.01, "RPBE": 1.07, "ωB97M-V": 1.07}, {"member": "(000-1), at a surface C atom", "r²SCAN+rVV10": 1.69, "CCSD(T) on a cluster": 1.9, "HSE06-D3(BJ)": 1.79, "rev-vdW-DF2": 1.8, "RPBE": 2.26, "ωB97M-V on a cluster": 2.07}, {"member": "(0001) with bilayer steps, at a surface C atom at a step's edge", "r²SCAN+rVV10": 2.05, "CCSD(T) on a cluster": 2.31, "HSE06-D3(BJ)": 2.19, "rev-vdW-DF2": 2.12, "RPBE": 2.47, "ωB97M-V": 2.58}, {"member": "(0001), at a surface Si atom", "r²SCAN+rVV10": 0.69, "CCSD(T) on a cluster": 0.83, "HSE06-D3(BJ)": 0.67, "rev-vdW-DF2": 0.8, "RPBE": 1.18, "ωB97M-V": 0.89}, {"member": "(11-20), at a surface Si atom", "r²SCAN+rVV10": 0.78, "CCSD(T) on a cluster": 0.9, "HSE06-D3(BJ)": 0.8, "rev-vdW-DF2": 0.9, "RPBE": 1.09, "ωB97M-V": 0.97}], "agreement": {"margin": 0.03, "all methods but CCSD(T) on a cluster and RPBE and ωB97M-V on a cluster": {"on_each_member's_sign": {"agree": 5, "disagree": 0}, "on_each_pair's_order": {"agree": 10, "disagree": 0}}, "all methods": {"on_each_member's_sign": {"agree": 5, "disagree": 0}, "on_each_pair's_order": {"agree": 7, "disagree": 2, "too_close_to_tell": 1}}, "HSE06-D3(BJ) against r²SCAN+rVV10": {"on_each_member's_sign": {"agree": 5, "disagree": 0}, "on_each_pair's_order": {"agree": 10, "disagree": 0}, "mean_difference": 0.056, "mean_absolute_difference_as_percent_of_the_mean_size": 5.2, "mean_absolute_difference_in_changes_between_members_as_percent_of_their_mean_size": 11.0}, "rev-vdW-DF2 against r²SCAN+rVV10": {"on_each_member's_sign": {"agree": 5, "disagree": 0}, "on_each_pair's_order": {"agree": 10, "disagree": 0}, "mean_difference": 0.102, "mean_absolute_difference_as_percent_of_the_mean_size": 8.3, "mean_absolute_difference_in_changes_between_members_as_percent_of_their_mean_size": 3.0}, "ωB97M-V against r²SCAN+rVV10": {"on_each_member's_sign": {"agree": 4, "disagree": 0}, "on_each_pair's_order": {"agree": 6, "disagree": 0}, "mean_difference": 0.27, "mean_absolute_difference_as_percent_of_the_mean_size": 24.4, "mean_absolute_difference_in_changes_between_members_as_percent_of_their_mean_size": 26.6}, "CCSD(T) on a cluster against r²SCAN+rVV10": {"on_each_member's_sign": {"agree": 5, "disagree": 0}, "on_each_pair's_order": {"agree": 10, "disagree": 0}, "mean_difference": 0.166, "mean_absolute_difference_as_percent_of_the_mean_size": 13.6, "mean_absolute_difference_in_changes_between_members_as_percent_of_their_mean_size": 11.3}, "RPBE against r²SCAN+rVV10": {"on_each_member's_sign": {"agree": 5, "disagree": 0}, "on_each_pair's_order": {"agree": 7, "disagree": 2, "too_close_to_tell": 1}, "mean_difference": 0.39, "mean_absolute_difference_as_percent_of_the_mean_size": 31.9, "mean_absolute_difference_in_changes_between_members_as_percent_of_their_mean_size": 27.5}}}, {"quantity": "the saddle's energy from the gas, in eV", "methods_and_checks": ["Plane-wave PAW DFT on slabs in the DFT code, with no zero-point terms. A learned potential proposed the structures, r²SCAN+rVV10 converged them, and any other method is a single point on those. This sort of step hasn't been checked against measurements. Where 17 of our saddles' energies from the gas were set against experiments, mostly for small molecules on silicon and metals, r²SCAN+rVV10 was off by 0.38 eV on average (70% of their mean size), and too low in 16. On the same structures the error was 0.30 eV (55%) in rev-vdW-DF2, 0.28 eV (51%) in RPBE. RPBE has no dispersion term, so can put a state that dispersion binds, as it does a large adsorbed molecule, far too high. The methods' agreement is therefore also counted without it. A value “on a cluster” is a hybrid's on the slab, corrected to the named method on a cluster that is cut from it, and so isn't independent of that hybrid's."], "members": [{"member": "(000-1) with bilayer steps, at a surface Si atom at a step's edge", "r²SCAN+rVV10": 0.15, "CCSD(T) on a cluster": 0.4, "HSE06-D3(BJ)": 0.0, "rev-vdW-DF2": 0.31, "RPBE": 1.0, "ωB97M-V": 0.42}, {"member": "(000-1), at a surface C atom", "r²SCAN+rVV10": 1.34, "CCSD(T) on a cluster": 1.47, "HSE06-D3(BJ)": 1.26, "rev-vdW-DF2": 1.45, "RPBE": 2.26, "ωB97M-V on a cluster": 1.64}, {"member": "(0001) with bilayer steps, at a surface C atom at a step's edge", "r²SCAN+rVV10": 1.63, "CCSD(T) on a cluster": 1.85, "HSE06-D3(BJ)": 1.55, "rev-vdW-DF2": 1.69, "RPBE": 2.47, "ωB97M-V": 2.11}, {"member": "(0001), at a surface Si atom", "r²SCAN+rVV10": 0.36, "CCSD(T) on a cluster": 0.56, "HSE06-D3(BJ)": 0.15, "rev-vdW-DF2": 0.49, "RPBE": 1.18, "ωB97M-V": 0.58}, {"member": "(11-20), at a surface Si atom", "r²SCAN+rVV10": 0.19, "CCSD(T) on a cluster": 0.42, "HSE06-D3(BJ)": 0.04, "rev-vdW-DF2": 0.36, "RPBE": 1.09, "ωB97M-V": 0.46}], "agreement": {"margin": 0.03, "all methods but CCSD(T) on a cluster and RPBE and ωB97M-V on a cluster": {"on_each_member's_sign": {"agree": 4, "disagree": 0, "too_close_to_tell": 1}, "on_each_pair's_order": {"agree": 10, "disagree": 0}}, "all methods": {"on_each_member's_sign": {"agree": 4, "disagree": 0, "too_close_to_tell": 1}, "on_each_pair's_order": {"agree": 9, "disagree": 0, "too_close_to_tell": 1}}, "HSE06-D3(BJ) against r²SCAN+rVV10": {"on_each_member's_sign": {"agree": 4, "disagree": 0, "too_close_to_tell": 1}, "on_each_pair's_order": {"agree": 10, "disagree": 0}, "mean_difference": -0.134, "mean_absolute_difference_as_percent_of_the_mean_size": 18.3, "mean_absolute_difference_in_changes_between_members_as_percent_of_their_mean_size": 8.0}, "rev-vdW-DF2 against r²SCAN+rVV10": {"on_each_member's_sign": {"agree": 5, "disagree": 0}, "on_each_pair's_order": {"agree": 10, "disagree": 0}, "mean_difference": 0.126, "mean_absolute_difference_as_percent_of_the_mean_size": 17.2, "mean_absolute_difference_in_changes_between_members_as_percent_of_their_mean_size": 6.6}, "ωB97M-V against r²SCAN+rVV10": {"on_each_member's_sign": {"agree": 4, "disagree": 0}, "on_each_pair's_order": {"agree": 6, "disagree": 0}, "mean_difference": 0.31, "mean_absolute_difference_as_percent_of_the_mean_size": 53.2, "mean_absolute_difference_in_changes_between_members_as_percent_of_their_mean_size": 16.9}, "CCSD(T) on a cluster against r²SCAN+rVV10": {"on_each_member's_sign": {"agree": 5, "disagree": 0}, "on_each_pair's_order": {"agree": 9, "disagree": 0, "too_close_to_tell": 1}, "mean_difference": 0.206, "mean_absolute_difference_as_percent_of_the_mean_size": 28.1, "mean_absolute_difference_in_changes_between_members_as_percent_of_their_mean_size": 6.6}, "RPBE against r²SCAN+rVV10": {"on_each_member's_sign": {"agree": 5, "disagree": 0}, "on_each_pair's_order": {"agree": 10, "disagree": 0}, "mean_difference": 0.866, "mean_absolute_difference_as_percent_of_the_mean_size": 118.0, "mean_absolute_difference_in_changes_between_members_as_percent_of_their_mean_size": 6.3}}}, {"quantity": "the adsorption energy, in eV", "methods_and_checks": ["Plane-wave PAW DFT on slabs in the DFT code, with no zero-point terms. A learned potential proposed the structures, r²SCAN+rVV10 converged them, and any other method is a single point on those. This sort of step hasn't been checked against measurements. Where 17 of our saddles' energies from the gas were set against experiments, mostly for small molecules on silicon and metals, r²SCAN+rVV10 was off by 0.38 eV on average (70% of their mean size), and too low in 16. On the same structures the error was 0.30 eV (55%) in rev-vdW-DF2, 0.28 eV (51%) in RPBE. RPBE has no dispersion term, so can put a state that dispersion binds, as it does a large adsorbed molecule, far too high. The methods' agreement is therefore also counted without it. A value “on a cluster” is a hybrid's on the slab, corrected to the named method on a cluster that is cut from it, and so isn't independent of that hybrid's."], "members": [{"member": "(000-1) with bilayer steps, at a surface Si atom at a step's edge", "r²SCAN+rVV10": -0.76, "CCSD(T) on a cluster": -0.61, "HSE06-D3(BJ)": -0.96, "rev-vdW-DF2": -0.7, "RPBE": -0.07, "ωB97M-V": -0.65}, {"member": "(000-1), at a surface C atom", "r²SCAN+rVV10": -0.35, "CCSD(T) on a cluster": -0.43, "HSE06-D3(BJ)": -0.53, "rev-vdW-DF2": -0.35, "RPBE": 0.17, "ωB97M-V on a cluster": -0.43}, {"member": "(0001) with bilayer steps, at a surface C atom at a step's edge", "r²SCAN+rVV10": -0.42, "CCSD(T) on a cluster": -0.46, "HSE06-D3(BJ)": -0.64, "rev-vdW-DF2": -0.44, "RPBE": 0.21, "ωB97M-V": -0.47}, {"member": "(0001), at a surface Si atom", "r²SCAN+rVV10": -0.32, "CCSD(T) on a cluster": -0.27, "HSE06-D3(BJ)": -0.52, "rev-vdW-DF2": -0.31, "RPBE": 0.16, "ωB97M-V": -0.31}, {"member": "(11-20), at a surface Si atom", "r²SCAN+rVV10": -0.59, "CCSD(T) on a cluster": -0.48, "HSE06-D3(BJ)": -0.76, "rev-vdW-DF2": -0.54, "RPBE": 0.06, "ωB97M-V": -0.52}], "agreement": {"margin": 0.03, "all methods but CCSD(T) on a cluster and RPBE and ωB97M-V on a cluster": {"on_each_member's_sign": {"agree": 5, "disagree": 0}, "on_each_pair's_order": {"agree": 9, "disagree": 0, "too_close_to_tell": 1}}, "all methods": {"on_each_member's_sign": {"agree": 1, "disagree": 4}, "on_each_pair's_order": {"agree": 6, "disagree": 2, "too_close_to_tell": 2}}, "HSE06-D3(BJ) against r²SCAN+rVV10": {"on_each_member's_sign": {"agree": 5, "disagree": 0}, "on_each_pair's_order": {"agree": 9, "disagree": 0, "too_close_to_tell": 1}, "mean_difference": -0.194, "mean_absolute_difference_as_percent_of_the_mean_size": 39.8, "mean_absolute_difference_in_changes_between_members_as_percent_of_their_mean_size": 10.7}, "rev-vdW-DF2 against r²SCAN+rVV10": {"on_each_member's_sign": {"agree": 5, "disagree": 0}, "on_each_pair's_order": {"agree": 9, "disagree": 0, "too_close_to_tell": 1}, "mean_difference": 0.02, "mean_absolute_difference_as_percent_of_the_mean_size": 5.7, "mean_absolute_difference_in_changes_between_members_as_percent_of_their_mean_size": 18.8}, "ωB97M-V against r²SCAN+rVV10": {"on_each_member's_sign": {"agree": 4, "disagree": 0}, "on_each_pair's_order": {"agree": 6, "disagree": 0}, "mean_difference": 0.035, "mean_absolute_difference_as_percent_of_the_mean_size": 11.5, "mean_absolute_difference_in_changes_between_members_as_percent_of_their_mean_size": 36.2}, "CCSD(T) on a cluster against r²SCAN+rVV10": {"on_each_member's_sign": {"agree": 5, "disagree": 0}, "on_each_pair's_order": {"agree": 7, "disagree": 0, "too_close_to_tell": 3}, "mean_difference": 0.038, "mean_absolute_difference_as_percent_of_the_mean_size": 17.6, "mean_absolute_difference_in_changes_between_members_as_percent_of_their_mean_size": 54.5}, "RPBE against r²SCAN+rVV10": {"on_each_member's_sign": {"agree": 1, "disagree": 4}, "on_each_pair's_order": {"agree": 7, "disagree": 2, "too_close_to_tell": 1}, "mean_difference": 0.594, "mean_absolute_difference_as_percent_of_the_mean_size": 121.7, "mean_absolute_difference_in_changes_between_members_as_percent_of_their_mean_size": 49.1}}}, {"quantity": "the reaction energy, in eV", "methods_and_checks": ["Plane-wave PAW DFT on slabs in the DFT code, with no zero-point terms. A learned potential proposed the structures, r²SCAN+rVV10 converged them, and any other method is a single point on those. This sort of step hasn't been checked against measurements. Where 17 of our saddles' energies from the gas were set against experiments, mostly for small molecules on silicon and metals, r²SCAN+rVV10 was off by 0.38 eV on average (70% of their mean size), and too low in 16. On the same structures the error was 0.30 eV (55%) in rev-vdW-DF2, 0.28 eV (51%) in RPBE. RPBE has no dispersion term, so can put a state that dispersion binds, as it does a large adsorbed molecule, far too high. The methods' agreement is therefore also counted without it. A value “on a cluster” is a hybrid's on the slab, corrected to the named method on a cluster that is cut from it, and so isn't independent of that hybrid's."], "members": [{"member": "(000-1) with bilayer steps, at a surface Si atom at a step's edge", "r²SCAN+rVV10": -1.71, "CCSD(T) on a cluster": -1.61, "HSE06-D3(BJ)": -1.9, "rev-vdW-DF2": -1.43, "RPBE": -0.78, "ωB97M-V": -1.5}, {"member": "(000-1), at a surface C atom", "r²SCAN+rVV10": -2.08, "CCSD(T) on a cluster": -2.19, "HSE06-D3(BJ)": -2.25, "rev-vdW-DF2": -1.74, "RPBE": -0.9, "ωB97M-V on a cluster": -2.09}, {"member": "(0001) with bilayer steps, at a surface C atom at a step's edge", "r²SCAN+rVV10": -1.35, "CCSD(T) on a cluster": -1.34, "HSE06-D3(BJ)": -1.53, "rev-vdW-DF2": -1.04, "RPBE": -0.17, "ωB97M-V": -1.25}, {"member": "(0001), at a surface Si atom", "r²SCAN+rVV10": -1.33, "CCSD(T) on a cluster": -1.27, "HSE06-D3(BJ)": -1.56, "rev-vdW-DF2": -1.07, "RPBE": -0.41, "ωB97M-V": -1.14}, {"member": "(11-20), at a surface Si atom", "r²SCAN+rVV10": -1.66, "CCSD(T) on a cluster": -1.56, "HSE06-D3(BJ)": -1.83, "rev-vdW-DF2": -1.38, "RPBE": -0.7, "ωB97M-V": -1.45}], "agreement": {"margin": 0.03, "all methods but CCSD(T) on a cluster and RPBE and ωB97M-V on a cluster": {"on_each_member's_sign": {"agree": 5, "disagree": 0}, "on_each_pair's_order": {"agree": 9, "disagree": 0, "too_close_to_tell": 1}}, "all methods": {"on_each_member's_sign": {"agree": 5, "disagree": 0}, "on_each_pair's_order": {"agree": 9, "disagree": 1}}, "HSE06-D3(BJ) against r²SCAN+rVV10": {"on_each_member's_sign": {"agree": 5, "disagree": 0}, "on_each_pair's_order": {"agree": 9, "disagree": 0, "too_close_to_tell": 1}, "mean_difference": -0.188, "mean_absolute_difference_as_percent_of_the_mean_size": 11.6, "mean_absolute_difference_in_changes_between_members_as_percent_of_their_mean_size": 7.5}, "rev-vdW-DF2 against r²SCAN+rVV10": {"on_each_member's_sign": {"agree": 5, "disagree": 0}, "on_each_pair's_order": {"agree": 9, "disagree": 0, "too_close_to_tell": 1}, "mean_difference": 0.294, "mean_absolute_difference_as_percent_of_the_mean_size": 18.1, "mean_absolute_difference_in_changes_between_members_as_percent_of_their_mean_size": 10.2}, "ωB97M-V against r²SCAN+rVV10": {"on_each_member's_sign": {"agree": 4, "disagree": 0}, "on_each_pair's_order": {"agree": 5, "disagree": 0, "too_close_to_tell": 1}, "mean_difference": 0.178, "mean_absolute_difference_as_percent_of_the_mean_size": 11.7, "mean_absolute_difference_in_changes_between_members_as_percent_of_their_mean_size": 24.1}, "CCSD(T) on a cluster against r²SCAN+rVV10": {"on_each_member's_sign": {"agree": 5, "disagree": 0}, "on_each_pair's_order": {"agree": 9, "disagree": 0, "too_close_to_tell": 1}, "mean_difference": 0.032, "mean_absolute_difference_as_percent_of_the_mean_size": 4.7, "mean_absolute_difference_in_changes_between_members_as_percent_of_their_mean_size": 27.4}, "RPBE against r²SCAN+rVV10": {"on_each_member's_sign": {"agree": 5, "disagree": 0}, "on_each_pair's_order": {"agree": 9, "disagree": 0, "too_close_to_tell": 1}, "mean_difference": 1.03, "mean_absolute_difference_as_percent_of_the_mean_size": 63.6, "mean_absolute_difference_in_changes_between_members_as_percent_of_their_mean_size": 41.4}}}]}